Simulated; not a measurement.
{"formula": "Ba3CaSe4", "space_group": "Cmmm", "property": "infrared spectrum", "method": {"name": "r²SCAN+rVV10, from the harmonic vibrations at Γ and the Born charges, with the response to a field in r²SCAN", "program": "dft", "known_error": "In our tests of r²SCAN on 200 measured infrared and Raman lines of 41 crystals, half of the frequencies were within 1.6% and nine in ten within 7%, soft ones worst, but no intensity was compared with a measurement."}, "notes": ["By symmetry, the optical modes are 2Ag + 2B1g + B2g + B3g, seen in Raman spectra alone; 4B1u + 5B2u + 5B3u, seen in infrared spectra alone; and Au, seen in neither.", "Only a few kinds of bond are examined in naming a mode's motion, so it may also stretch others.", "The lines are at their harmonic, transverse frequencies. Stability away from Γ wasn't calculated. Intensities are areas, averaged over directions and for a mole of the formula as it's written. A relative one has the largest as 100, and is null where symmetry forbids the line. Brackets give the direction of the field that is absorbed. Only the main shares of the kinetic energy are given.", "The remaining notes are on the crystal's structure and ground state.", "The gap in r²SCAN+rVV10 is typically 20 to 30% too narrow, by our tests."], "caution": "Some of these results are doubtful; see the notes after them.", "structure": {"cell": {"a": 9.125, "b": 12.893, "c": 4.561}, "sites": [["Ba", "2a", 0, 0, 0], ["Ba", "4f", 0.25, 0.25, 0.5], ["Ca", "2b", 0.5, 0, 0], ["Se", "4h", 0.2667, 0, 0.5], ["Se", "4i", 0, 0.2593, 0]], "relaxed_in": "r²SCAN+rVV10", "starting_structure": "a calculated one from the Alexandria database"}, "values": {"infrared_active_lines": 14, "strongest_line_cm-1": 119, "its_intensity_km_per_mol": 272, "total_intensity_km_per_mol": 1770, "highest_polar_longitudinal_frequency_cm-1": 204, "lines": [{"frequency_cm-1": 56, "symmetry": "B3u (∥ a)", "relative_intensity": 2, "raman_active": false, "kinetic_energy": "Ba 58%, Se 40%"}, {"frequency_cm-1": 56, "symmetry": "B1u (∥ c)", "relative_intensity": 2, "raman_active": false, "kinetic_energy": "Ba 61%, Se 39%"}, {"frequency_cm-1": 80, "symmetry": "B2u (∥ b)", "relative_intensity": 2, "raman_active": false, "kinetic_energy": "Ba 89%"}, {"frequency_cm-1": 84, "symmetry": "B3u (∥ a)", "relative_intensity": 18, "raman_active": false, "kinetic_energy": "Ba 76%, Se 21%"}, {"frequency_cm-1": 86, "symmetry": "Au", "relative_intensity": null, "raman_active": false, "kinetic_energy": "Ba 100%"}, {"frequency_cm-1": 86, "symmetry": "B1u (∥ c)", "relative_intensity": 24, "raman_active": false, "kinetic_energy": "Ba 48%, Se 34%, Ca 18%", "motion": "stretches Ba–Se"}, {"frequency_cm-1": 88, "symmetry": "Ag", "relative_intensity": null, "raman_active": true, "kinetic_energy": "Se 100%"}, {"frequency_cm-1": 90, "symmetry": "B2g", "relative_intensity": null, "raman_active": true, "kinetic_energy": "Se 100%"}, {"frequency_cm-1": 92, "symmetry": "B2u (∥ b)", "relative_intensity": 68, "raman_active": false, "kinetic_energy": "Se 72%, Ba 28%"}, {"frequency_cm-1": 108, "symmetry": "B3u (∥ a)", "relative_intensity": 94, "raman_active": false, "kinetic_energy": "Ba 57%, Se 31%", "motion": "stretches Ba–Se"}, {"frequency_cm-1": 116, "symmetry": "B2u (∥ b)", "relative_intensity": 60, "raman_active": false, "kinetic_energy": "Ba 66%, Ca 25%"}, {"frequency_cm-1": 119, "symmetry": "B1u (∥ c)", "relative_intensity": 100, "raman_active": false, "kinetic_energy": "Ca 76%, Se 20%", "motion": "stretches Ca–Se"}, {"frequency_cm-1": 126, "symmetry": "B3g", "relative_intensity": null, "raman_active": true, "kinetic_energy": "Se 100%", "motion": "stretches Ba–Se"}, {"frequency_cm-1": 129, "symmetry": "B1g", "relative_intensity": null, "raman_active": true, "kinetic_energy": "Se 100%", "motion": "stretches Ba–Se"}, {"frequency_cm-1": 132, "symmetry": "Ag", "relative_intensity": null, "raman_active": true, "kinetic_energy": "Se 100%"}, {"frequency_cm-1": 136, "symmetry": "B3u (∥ a)", "relative_intensity": 65, "raman_active": false, "kinetic_energy": "Se 65%, Ba 34%", "motion": "stretches Ba–Se"}, {"frequency_cm-1": 137, "symmetry": "B1u (∥ c)", "relative_intensity": 92, "raman_active": false, "kinetic_energy": "Se 67%, Ba 32%", "motion": "stretches Ba–Se"}, {"frequency_cm-1": 144, "symmetry": "B2u (∥ b)", "relative_intensity": 34, "raman_active": false, "kinetic_energy": "Se 60%, Ba 34%", "motion": "stretches Ba–Se"}, {"frequency_cm-1": 154, "symmetry": "B1g", "relative_intensity": null, "raman_active": true, "kinetic_energy": "Se 100%", "motion": "stretches Ba–Se"}, {"frequency_cm-1": 162, "symmetry": "B2u (∥ b)", "relative_intensity": 53, "raman_active": false, "kinetic_energy": "Ca 58%, Ba 30%", "motion": "stretches Ca–Se"}, {"frequency_cm-1": 174, "symmetry": "B3u (∥ a)", "relative_intensity": 37, "raman_active": false, "kinetic_energy": "Ca 77%, Ba 22%", "motion": "stretches Ca–Se"}]}, "ground_state": {"method": "r²SCAN+rVV10", "program": "dft", "energy_above_hull_meV_per_atom": 47, "magnetic_order": "none"}, "notes_on_the_results": {"notes": ["The second strongest line, at 108 cm⁻¹, is 94% as strong as the strongest, so a small error could make them change places.", "The Born charges, as means over directions and each element's atoms, are 2.55 for Ba, 2.40 for Ca and −2.51 for Se."]}, "run_times": {"this_property": ["r²SCAN+rVV10 finite-difference Γ-point phonons with their ground state (8 atoms, 54 k-points): 46 s on 16 vCPUs (Intel Xeon).", "r²SCAN DFPT permittivity and Born charges with their ground state (8 atoms, 54 k-points, further k-points of its own for the field's response): 17 s on 16 vCPUs (AMD EPYC).", "Together these used 17 vCPU-minutes."]}}